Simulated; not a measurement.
{"material": "perovskite SrHfO₃ with 1 Hf vacancy and 2 O vacancies in 8 formula units, in the lowest arrangement found, stress-free", "wanted": "its permittivity, soft modes and gap, as a capacitor's dielectric", "series": ["perovskite SrMO₃ with 1 M vacancy and 2 O vacancies in 8 formula units, in the lowest arrangement found, stress-free: M changes", "perovskite AHfO₃ with 1 Hf vacancy and 2 O vacancies in 8 formula units, in the lowest arrangement found, stress-free: A changes"], "method": "Plane-wave PAW DFT in VASP 6.6.1 (a patched build, r10), at 0 K and without spin, in a neutral periodic cell, Sr₈Hf₇O₂₂. It has a cutoff of 600 eV, mostly the GW potentials, a correction for Pulay stress, and 8 k-points, moved a quarter of a step off Γ. The learned potential PET-MAD relaxed all 21 distinct arrangements of the added and missing atoms. It then searched for distortions from 195 shaken starts, and PBEsol relaxed its lowest 4 minima and went on from the lowest. The arrangements had two searches, of which the second and longer favoured symmetric ones, and replaced the first only if PBEsol put it 3 meV per formula unit lower. Each functional relaxed the atoms and the lattice itself, and went on downhill wherever a vibration at Γ was unstable, alone or with a strain, whose stiffness was taken from the learned potential. So only distortions with this cell's period were tried. Force constants are by central differences: along all 108 directions in PBEsol, and along the soft and polar ones (25 in r²SCAN+rVV10 and 30 in the LDA) in the others, with PBEsol's between the rest. Optical permittivities and Born charges are by perturbation theory, which VASP doesn't have for meta-GGAs. So each permittivity that is labelled r²SCAN+rVV10 has that functional's structure and forces, but PBEsol's optical part and Born charges on that structure. For fields of 1 MV/cm, the atoms are relaxed at fixed strain under the field's forces on their zero-field Born charges, with the symmetry that the field leaves. Gaps are on a finer mesh through Γ. A hybrid's is for the r²SCAN+rVV10 structure, as PBEsol's gap there plus the hybrid's change from it on a coarse mesh. The dielectric-dependent hybrid is PBE0 with its share of exact exchange set to 1 over PBEsol's mean optical permittivity there.", "definitions": "Permittivities are relative and at fixed strain, for one domain with classical ions at 0 K, and have no part from moving walls, hopping defects or carriers. a, b and c are the conventional axes of the ideal perovskite structure, as this cell deforms them. Where it shears them, values along a, b and c are along the three perpendicular directions that lie nearest to them. A mean is a third of the trace. A numerical range is for every force constant being 0.1 eV/Å² stiffer or softer, and a permittivity is given as over a value where a direction that carries a dipole is too flat to resolve. The permittivity between two fields is the change in electric displacement over the change in field, each applied to the relaxed cell. An axis's soft mode is the lowest transverse vibration that gives at least a tenth of the ions' permittivity along it, or else the one that gives most. Where several give about a tenth, a slight change in the forces can change which that is. A negative frequency is an imaginary one. A polar distortion is one that allows a polarisation which the ions on their ideal sites wouldn't, and may be only a dopant's off-centring. Shifts are from the nearest ideal sites, less the anions' mean shift. Their polarisation has no part from the electrons, and includes that of the atoms that move around a dopant or vacancy, which isn't ferroelectricity. Space groups hold within 0.012 Å, and coordinations are Hoppe's effective ones. A cell's framework is the bonds of the cations on Hf's sites, up to 1.3 times each one's mean length. The cell counts as its phase while it keeps most of the ideal framework's bonds, gains few others, and keeps roughly its shape, so it may be tilted, distorted, or rebuilt around a dopant.", "known_errors": ["Against measurements, where the first method is judged by marks that were set beforehand. In these checks alone, a cell with any polar distortion counts as having a 1/ε of 0, since none of the measured crystals is ferroelectric.", "1/ε of zirconates, hafnates, scandates and like perovskites at room temperature, in r²SCAN+rVV10, PBEsol and the LDA: 22 values are off by a mean 10%, 13% and 11%, or with signs −2.5%, −8% and −2.3% (mark 20%). That passes.", "1/ε between undoped oxides or their axes, in r²SCAN+rVV10, PBEsol and the LDA: 20 changes are off by 23%, 24% and 26% of their mean size (mark 50%); the sign is right in 20, 20 and 20 of 20 (mark 80%). That passes. Scored again afterwards, with each polar cell's own permittivity: 20 changes are off by 24%, 26% and 26% of their mean size; the sign is right in 20, 19 and 20 of 20.", "1/ε with doping or alloying, in rutile, perovskites and MgO, where Al in rutile has only a sign, in r²SCAN+rVV10, PBEsol and the LDA: 7 changes are off by 132%, 122% and 136% of their mean size (mark 50%); the sign is right in 8, 5 and 7 of 10 (mark 80%). That misses. Scored again afterwards, with each polar cell's own permittivity: 7 changes are off by 62%, 72% and 63% of their mean size; the sign is right in 8, 6 and 7 of 10.", "The permittivity in a field has no check against measurements for such oxides.", "Undoped oxides' soft modes at room temperature, in r²SCAN+rVV10, PBEsol and the LDA: 11 values are off by a mean 17%, 27% and 15%, or with signs −14%, −27% and −9% (mark 15%). That misses.", "Undoped oxides' lattice constants at room temperature, in r²SCAN+rVV10, PBEsol and the LDA: 12 values are off by a mean 0.2%, 0.3% and 1.2%, or with signs −0.2%, −0.3% and −1.2% (mark 0.5%). That passes.", "Undoped oxides' optical permittivity, which for the first method is PBEsol's on its structure, in r²SCAN+rVV10, PBEsol and the LDA: 7 values are off by a mean 15%, 16% and 15%, or with signs 15%, 16% and 15% (mark 10%). That misses.", "Undoped oxides' gaps, mostly optical ones, in HSE06, the dielectric-dependent hybrid, r²SCAN+rVV10, PBEsol and the LDA: 18 values are off by a mean 8%, 6%, 29%, 42% and 40%, or with signs −2.6%, 3.0%, −29%, −42% and −40% (mark 10%); 11 changes are off by 38%, 20%, 38%, 48% and 43% of their mean size (mark 50%); the sign is right in 10, 11, 10, 9 and 10 of 11 (mark 80%). That passes.", "A ferroelectric cell's permittivity is that of one frozen domain. So a dopant or strain that makes it more polar can lower it here, and yet raise it at room temperature, by bringing the Curie point nearer. No such permittivity has a check against measurements.", "A finer k-mesh moved a soft mode's force constant by up to 0.1 eV/Å² in rutile, anatase and SrTiO₃, which is about 3% of a permittivity of 100, and 30% of one of 1,000. Equivalent axes can differ by as much. Four cases were repeated whole on finer meshes, which moved their gaps by under 1%.", "In the first 63 repeats in Quantum ESPRESSO, with other potentials, PBEsol's 1/ε differed by a median 3%. Soft crystals differed more: KTaO₃'s permittivity was about 330 here and 2,500 there, and BaO's 109 and 75.", "A doped cell is one arrangement, and not an average over them. So the arrangement, and the cell's shape, can decide the sign of a change, and of a trend with the share.", "The learned potential slightly favours polar forms. Of the first 135 cells that were searched again from another seed, two ended lower, by 1 and 4 meV per formula unit. "], "static_permittivity_along_a_b_c": {"r²SCAN+rVV10": [21.2, 21.6, 24.5], "PBEsol": [22.8, 22.8, 27.0], "LDA": [21.1, 21.6, 25.0]}, "mean_static_permittivity": {"r²SCAN+rVV10": 22.4, "PBEsol": 24.2, "LDA": 22.6}, "principal_static_permittivities": {"r²SCAN+rVV10": [21.1, 21.2, 25.0], "PBEsol": [21.9, 22.9, 27.8], "LDA": [20.8, 21.1, 25.8]}, "optical_permittivity_along_a_b_c": {"PBEsol on the r²SCAN+rVV10 structure": [4.17, 4.18, 4.16], "PBEsol": [4.16, 4.17, 4.15], "LDA": [4.2, 4.2, 4.18]}, "along c (the most polarisable axis in PBEsol)": {"static_permittivity's_numerical_range": {"r²SCAN+rVV10": [23.4, 26.1], "PBEsol": [25.7, 29.1], "LDA": [23.9, 26.6]}, "permittivity_between_fields_of_±1_MV_per_cm": {"r²SCAN+rVV10": 24.5, "PBEsol": 26.9, "LDA": 24.9}, "polarisation_gained_in_each_field_uC_per_cm2": {"r²SCAN+rVV10": [2.06, 2.09], "PBEsol": [2.28, 2.31], "LDA": [2.11, 2.13]}, "energy_stored_in_each_field_J_per_cm3": {"r²SCAN+rVV10": [1.02, 1.05], "PBEsol": [1.13, 1.16], "LDA": [1.06, 1.06]}}, "soft_mode_along_a_b_c_per_cm": {"r²SCAN+rVV10": [246, 279, 214], "PBEsol": [198, 219, 55], "LDA": [204, 226, 54]}, "its_share_of_the_ions'_permittivity": {"r²SCAN+rVV10": [0.14, 0.06, 0.08], "PBEsol": [0.11, 0.09, 0.11], "LDA": [0.12, 0.09, 0.07]}, "the_cell's_lowest_and_highest_optical_vibration_per_cm": {"PBEsol": [43, 812]}, "gap_eV": {"r²SCAN+rVV10": 3.3, "PBEsol": 3.02, "LDA": 3.0, "HSE06": 4.43, "dielectric-dependent hybrid": 5.08}, "dielectric-dependent_hybrid's_share_of_exact_exchange": 0.24, "space_group": {"r²SCAN+rVV10": "P1, with a polar distortion", "PBEsol": "P1, with a polar distortion", "LDA": "P1, with a polar distortion"}, "a_b_c_A": {"r²SCAN+rVV10": [4.12, 4.047, 4.052], "PBEsol": [4.117, 4.052, 4.052], "LDA": [4.083, 4.01, 4.013]}, "angles_deg": {"r²SCAN+rVV10": [88.8, 90.0, 89.6], "PBEsol": [88.8, 89.9, 89.5], "LDA": [88.8, 90.0, 89.5]}, "volume_per_formula_unit_A3": {"r²SCAN+rVV10": 67.54, "PBEsol": 67.58, "LDA": 65.68}, "mean_polar_shift_of_Hf_along_a_b_c_A": {"r²SCAN+rVV10": [0.015, -0.067, 0.045], "PBEsol": [0.015, -0.071, 0.049], "LDA": [0.017, -0.071, 0.047]}, "polarisation_of_the_ions'_shifts_by_formal_charges_uC_per_cm2": {"r²SCAN+rVV10": 16.7, "PBEsol": 18.4, "LDA": 18.8}, "mean_angle_at_the_anions_that_join_octahedra_deg": {"r²SCAN+rVV10": 157.9, "PBEsol": 157.3, "LDA": 156.4}, "what_explains_them_in_r²SCAN+rVV10": {"by_element": {"Sr": {"mean_bond_A": 2.651, "shortest_bond_A": 2.428, "coordination": 7.2, "largest_shift_A": 0.75, "mean_PBEsol_born_charge_along_a_b_c_e": [2.42, 2.5, 2.53]}, "Hf": {"mean_bond_A": 2.057, "shortest_bond_A": 1.878, "coordination": 5.6, "largest_shift_A": 0.19, "mean_PBEsol_born_charge_along_a_b_c_e": [5.35, 5.1, 5.03]}, "O": {"largest_shift_A": 0.56, "mean_PBEsol_born_charge_along_a_b_c_e": [-2.58, -2.53, -2.52]}}, "framework's_bonds": {"ideal": 40, "lost": 0, "new": 0}, "cations_on_the_sites_beside_each_anion_vacancy": ["Hf", "Hf"], "valence_edge": {"over_the_mean_potential_at_the_oxygen_cores_eV": 122.33, "elements'_shares": {"O": 0.93, "Hf": 0.05}}, "conduction_edge": {"over_the_mean_potential_at_the_oxygen_cores_eV": 125.62, "elements'_shares": {"Hf": 0.41, "Sr": 0.33, "O": 0.26}}}, "changes": {"from": "perovskite SrHfO₃, stress-free", "1000 over the mean static permittivity": {"r²SCAN+rVV10": 8.2, "PBEsol": 8.0, "LDA": 8.3, "methods_agree_on_the_sign": "yes"}, "the permittivity between fields of ±1 MV/cm along the most polarisable axis": {"r²SCAN+rVV10": -3.6, "PBEsol": -4.5, "LDA": -4.3, "methods_agree_on_the_sign": "yes"}, "the gap, in eV": {"r²SCAN+rVV10": -1.48, "PBEsol": -1.16, "LDA": -1.14, "HSE06": -1.43, "dielectric-dependent hybrid": -1.31, "methods_agree_on_the_sign": "yes"}}, "r²SCAN+rVV10_structure": {"cell_A": [[8.24, 0.028, 0.002], [0.028, 8.093, 0.081], [0.002, 0.081, 8.104]], "fractional_positions": {"Sr": "0.0336 0.9400 0.0515; 0.9972 0.0082 0.5066; 0.9927 0.4971 0.9913; 0.9888 0.4960 0.4891; 0.5033 0.9619 0.0435; 0.5088 0.9845 0.4943; 0.5034 0.4934 0.0009; 0.5092 0.5009 0.5028", "Hf": "0.2473 0.2352 0.2491; 0.2478 0.2609 0.7394; 0.2546 0.7584 0.7617; 0.7520 0.2449 0.2467; 0.7455 0.2440 0.7538; 0.7535 0.7366 0.2586; 0.7502 0.7540 0.7513", "O": "0.2382 0.2820 0.9959; 0.0012 0.2811 0.2568; 0.2270 0.0054 0.2815; 0.9974 0.2293 0.7298; 0.2882 0.7565 0.9909; 0.9957 0.6909 0.2295; 0.2607 0.3142 0.4825; 0.2673 0.0078 0.6927; 0.0013 0.7894 0.7753; 0.2077 0.5180 0.7258; 0.7555 0.3024 0.9989; 0.4973 0.2370 0.2282; 0.7772 0.9942 0.2100; 0.7390 0.1996 0.5000; 0.4946 0.2951 0.7532; 0.6989 0.9995 0.7937; 0.7198 0.7086 0.0012; 0.5121 0.7575 0.2942; 0.7284 0.4882 0.3029; 0.7878 0.7940 0.5046; 0.4956 0.7306 0.7005; 0.7715 0.5028 0.7109"}}, "run_times": ["a search with the learned potential PET-MAD (37 atoms): 314 s on 16 vCPUs (Intel Xeon).", "a search with the learned potential PET-MAD (37 atoms): 588 s on 32 vCPUs (AMD EPYC).", "PBEsol relaxation in VASP, 6 runs (37 atoms): 257 to 1,259 s each on 32 vCPUs (AMD EPYC, Intel Xeon).", "PBEsol forces on displaced atoms in VASP, 11 runs (37 atoms): 1,154 to 2,432 s each on 32 vCPUs (AMD EPYC, Intel Xeon).", "r²SCAN+rVV10 relaxation in VASP (37 atoms): 985 s on 32 vCPUs (Intel Xeon).", "PBEsol permittivity and Born charges by perturbation theory in VASP, 2 runs (37 atoms): 1,194 to 1,517 s each on 32 vCPUs (AMD EPYC).", "r²SCAN+rVV10 forces on displaced atoms in VASP, 9 runs (37 atoms): 592 to 1,531 s each on 32 vCPUs (AMD EPYC).", "r²SCAN+rVV10 relaxation under constant forces in VASP, 2 runs (37 atoms): 1,043 to 1,293 s each on 32 vCPUs (AMD EPYC).", "r²SCAN+rVV10 levels on a fine mesh in VASP (37 atoms): 557 s on 32 vCPUs (Intel Xeon).", "PBEsol relaxation under constant forces in VASP, 2 runs (37 atoms): 176 to 367 s each on 32 vCPUs (AMD EPYC, Intel Xeon).", "PBEsol levels on a fine mesh in VASP, 2 runs (37 atoms): 501 to 587 s each on 32 vCPUs (AMD EPYC, Intel Xeon).", "LDA relaxation in VASP (37 atoms): 509 s on 32 vCPUs (Intel Xeon).", "LDA forces on displaced atoms in VASP, 7 runs (37 atoms): 170 to 1,584 s each on 32 vCPUs (AMD EPYC, Intel Xeon).", "LDA permittivity and Born charges by perturbation theory in VASP (37 atoms): 2,286 s on 32 vCPUs (Intel Xeon).", "LDA relaxation under constant forces in VASP, 2 runs (37 atoms): 267 to 298 s each on 32 vCPUs (AMD EPYC).", "LDA levels on a fine mesh in VASP (37 atoms): 714 s on 32 vCPUs (Intel Xeon).", "HSE06 single point in VASP (37 atoms): 1,263 s on 32 vCPUs (AMD EPYC).", "dielectric-dependent hybrid single point in VASP (37 atoms): 878 s on 32 vCPUs (AMD EPYC)."]}